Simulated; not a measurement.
{"formula": "C32H30Cl2N6Pd", "space_group": "C2", "property": "effective masses", "method": {"name": "r²SCAN+rVV10 without spin–orbit coupling or phonons, as the bare bands' conductivity masses, averaged over each edge's carriers at 300 K", "program": "The DFT code and BoltzTraP2 26.3.1"}, "notes": ["A carrier's mass is the harmonic mean over directions.", "The distance to the next band is the least at one k-point, among the states within 0.1 eV of the edge.", "A density-of-states mass gives the effective density of states at 300 K, and can lie under the conductivity mass where a band isn't parabolic.", "Values are capped at 50 mₑ. A heavier mass is only rough, and the interpolation's noise can make it far too light.", "Coordinates of k are in the reciprocal axes of the conventional cell.", "The remaining notes are on the crystal's structure and ground state.", "In a crystal of molecules, the gap in r²SCAN+rVV10 was typically 35 to 45% narrower than by G₀W₀ in our tests."], "structure": {"cell": {"a": 16.347, "b": 8.274, "c": 11.9, "beta": 116.8}, "sites": [["N", "4c", 0.1691, 0, 0.0588], ["N", "4c", 0.1759, 0.1821, 0.1831], ["N", "4c", 0.2207, 0.1226, 0.1245], ["H", "4c", -0.0015, 0.3772, 0.8938], ["H", "4c", 0.0246, 0.54, 0.4294], ["H", "4c", 0.0466, 0.9307, 0.3103], ["H", "4c", 0.0653, 0.015, 0.6139], ["H", "4c", 0.0651, 0.6016, 0.2567], ["H", "4c", 0.1093, 0.4604, 0.8193], ["H", "4c", 0.1237, 0.6406, 0.6461], ["H", "4c", 0.143, 0.2806, 0.6769], ["H", "4c", 0.1387, 0.8688, 0.897], ["H", "4c", 0.164, 0.3883, 0.2728], ["H", "4c", 0.1918, 0.3438, 0.4814], ["H", "4c", 0.206, 0.7475, 0.3002], ["H", "4c", 0.2383, 0.8048, 0.0302], ["H", "4c", 0.2421, 0.8836, 0.7613], ["H", "4c", 0.2413, 0.9894, 0.954], ["Pd", "2a", 0, 0.8044, 0], ["C", "4c", 0.0121, 0.2979, 0.8314], ["C", "4c", 0.0124, 0.0466, 0.2827], ["C", "4c", 0.0323, 0.1486, 0.2046], ["C", "4c", 0.0504, 0.0945, 0.6749], ["C", "4c", 0.0749, 0.3448, 0.7889], ["C", "4c", 0.0861, 0.6086, 0.449], ["C", "4c", 0.0941, 0.2437, 0.7103], ["C", "4c", 0.0921, 0.9764, 0.0738], ["C", "4c", 0.0972, 0.0996, 0.1568], ["C", "4c", 0.1091, 0.6405, 0.3522], ["C", "4c", 0.1419, 0.6633, 0.5702], ["C", "4c", 0.1892, 0.7244, 0.3771], ["C", "4c", 0.1992, 0.9098, 0.9793], ["C", "4c", 0.2186, 0.3122, 0.2744], ["C", "4c", 0.222, 0.7484, 0.5954], ["C", "4c", 0.2458, 0.7775, 0.4985], ["Cl", "4c", 0.1152, 0.6008, 0.0654]], "relaxed_in": "r²SCAN+rVV10", "starting_structure": "a measured one from the Crystallography Open Database"}, "values": {"electron_mass_mₑ": 8.4, "electron_masses_by_direction_mₑ": {"at 9° from c": 4.5, "along b": 12, "at 9° from the normal to the bc plane": 20}, "electron_density_of_states_mass_mₑ": 6.8, "effective_density_of_conduction_states_at_300_K_per_cm3": 4.5e+20, "conduction_bottom_at": "zone-boundary point k = (0, 0, 0.5)", "distance_to_the_next_conduction_band_eV": 0.0, "hole_mass_mₑ": "over 50", "hole_masses_by_direction_mₑ": {"along b": "over 50", "at 11° from a": "over 50", "at 11° from the normal to the ab plane": "over 50"}, "hole_density_of_states_mass_mₑ": 22, "effective_density_of_valence_states_at_300_K_per_cm3": 2.6e+21, "valence_top_at": "zone-boundary point k = (0, 0, 0.5)", "distance_to_the_next_valence_band_eV": 0.1}, "ground_state": {"method": "r²SCAN+rVV10", "program": "dft", "energy_above_hull_meV_per_atom": 236, "magnetic_order": "none"}, "notes_on_the_results": {"notes": ["Holes, whose edge lies at the zone-boundary point k = (0, 0, 0.5): 2300 mₑ along b, 3300 at 11° from a and 5700 at 11° from the normal to the ab plane, with a harmonic mean of 3300. Their density-of-states mass, with all bands and valleys, is 21.8 mₑ. At the edge's own wavevector, the next band lies 0.11 eV lower. Among the states within 0.1 eV of the edge, that vertical distance falls to about 0.10 eV."], "on_the_method": {"known_error": "We have no test on crystals of molecules or on bands as narrow as its electrons' and holes', whose masses depend strongly on the functional, and whose real carriers often hop as small polarons."}}, "run_times": {"this_property": ["r²SCAN+rVV10 single point with band energies, 6 runs (71 atoms, 16 k-points): from 17 s (bands at 1 k-point) to 5.5 min (bands at 320 k-points) on 16 vCPUs (Intel Xeon), summing to 13 min.", "BoltzTraP2, band interpolation and Boltzmann transport (71 atoms, 7 bands, 190 irreducible k-points): 3 s on 4 vCPUs (AMD EPYC).", "Together these used 3.6 vCPU-hours."]}}